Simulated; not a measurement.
{"formula": "Mg6IrPt2", "space_group": "P-3m1", "property": "Bader charges", "method": {"name": "r²SCAN, with Bader's analysis of the density", "program": "our DFT code", "known_error": "In our tests on over 100 crystals, our DFT code's and VASP's mean charges of an element differed by 0.01 e in the median, and by about 0.3 e at most, in perchlorates, where our DFT code's match a calculation with all the electrons."}, "notes": ["Sites are numbered by element in the order of the structure's list, and are given only where an element's atoms differ by 0.05 e or more.", "A Bader charge is not an oxidation state: in a salt it's usually smaller, and in an alloy it also counts how the atoms share the space.", "Our own script averages the atoms' charges, and gives any maximum of the density on a bond between two like atoms of a non-metal or metalloid to those atoms.", "Electrons between the atoms, as in an electride, count as an atom's unless the density has a maximum there.", "The values leave out spin–orbit coupling."], "structure": {"cell": {"a": 4.534, "c": 8.483}, "sites": [["Mg", "2c", 0, 0, 0.299], ["Mg", "2d", "1/3", "2/3", 0.0856], ["Mg", "2d", "1/3", "2/3", 0.4336], ["Ir", "1a", 0, 0, 0], ["Pt", "2d", "1/3", "2/3", 0.7548]], "relaxed_in": "r²SCAN", "starting_structure": "a calculated one from the Alexandria database"}, "values": {"mean_charges_e": {"Mg": 1.53, "Ir": -2.3, "Pt": -3.45}, "charges_of_unlike_sites_e": {"Mg1": 1.52, "Mg2": 1.6, "Mg3": 1.48}, "mean_basin_volumes_Å3": {"Mg": 6.1, "Ir": 30.4, "Pt": 41.9}}, "ground_state": {"method": "r²SCAN", "program": "our DFT code", "energy_above_hull_meV_per_atom": 82, "magnetic_order": "none"}, "run_times": {"this_property": ["Our DFT code, r²SCAN single point with Bader charges (9 atoms, 726 k-points): 23 s on 4 vCPUs (Intel Xeon)."]}}